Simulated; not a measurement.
{"formula": "MgSiO3", "space_group": "Pbca", "property": "relaxed structure and formation energy", "method": {"name": "r²SCAN", "program": "dft", "known_error": "On oxides and halides in our tests, it missed measured formation enthalpies by 0.07 eV per atom and volumes by 1% on average. Its competing phases and elements may have used one too. Put on one zero, their energies agreed within 0.13 meV per atom in nine of ten, but about one magnetic run in fifty ended in another state."}, "notes": ["A learned potential took the relaxation's first steps, and DFT finished it. No distortion of lower symmetry was looked for, except any that an order of spins or orbitals brings, so the crystal may be unstable against one.", "The hull is built from a list of measured and predicted phases of these elements, in the same method. Most of those were relaxed by a learned potential and then loosely by DFT, which in a few left the potential's cell as it was.", "A label such as Mg1 counts that element's sites, in the structure's order.", "The formation energy is relative to hcp Mg, diamond Si and O₂ molecules.", "The gap in r²SCAN is typically 20 to 30% too narrow, by our tests."], "caution": "Some of these results are doubtful; see the notes after them.", "structure": {"cell": {"a": 5.174, "b": 18.238, "c": 8.811}, "sites": [["Mg", "8c", 0.1359, 0.1241, 0.1543], ["Mg", "8c", 0.143, 0.1232, 0.5128], ["Si", "8c", 0.0497, 0.7284, 0.6582], ["Si", "8c", 0.2004, 0.0265, 0.8373], ["O", "8c", 0.0327, 0.6833, 0.1596], ["O", "8c", 0.0412, 0.6889, 0.4973], ["O", "8c", 0.1062, 0.5525, 0.6939], ["O", "8c", 0.1674, 0.1969, 0.7213], ["O", "8c", 0.1882, 0.5674, 0.9827], ["O", "8c", 0.1987, 0.5623, 0.3402]], "relaxed_in": "r²SCAN", "before_relaxation": {"source": "a measured one from the Crystallography Open Database", "space_group": "Pbca", "cell": {"a": 5.18, "b": 18.233, "c": 8.819}, "sites": [["Mg", "8c", 0.1337, 0.1237, 0.1541], ["Mg", "8c", 0.1411, 0.1231, 0.5128], ["Si", "8c", 0.0506, 0.7285, 0.6582], ["Si", "8c", 0.2019, 0.0264, 0.8374], ["O", "8c", 0.034, 0.6835, 0.1593], ["O", "8c", 0.043, 0.6886, 0.4971], ["O", "8c", 0.103, 0.5517, 0.6951], ["O", "8c", 0.168, 0.1975, 0.7224], ["O", "8c", 0.19, 0.5676, 0.9836], ["O", "8c", 0.202, 0.5622, 0.3414]]}}, "values": {"formation_energy_eV_per_atom": -3.068, "energy_above_hull_meV_per_atom": 0, "cohesive_energy_eV_per_atom": 6.05, "band_gap_eV": 5.69, "gap_is_direct": true, "least_direct_gap_eV": 5.69, "density_g_per_cm3": 3.21, "volume_Å3_per_atom": 10.39, "magnetic_order": "none", "dimensions_of_bonding": 3, "is_polar": false, "nearest_neighbours_Å": {"Si–O": 1.59, "Mg–O": 1.99}, "neighbours": {"Mg1": "6 O at 2.01 to 2.16 Å [MgO₆ octahedron, angles 81 to 97°]", "Mg2": "6 O at 1.99 to 2.43 Å [MgO₆ octahedron, uneven bonds, angles 70 to 109°]", "Si1 and Si2": "4 O at 1.59 to 1.68 Å [SiO₄ tetrahedron, angles 100 to 117°]", "O1 and O6": "1 Si at 1.61 to 1.62 Å and 3 Mg at 2.03 to 2.16 Å", "O2 and O5": "1 Si at 1.59 Å and 2 Mg at 1.99 to 2.05 Å", "O3 and O4": "2 Si at 1.65 to 1.68 Å (127 to 134° apart) and 1 Mg at 2.28 to 2.43 Å"}, "shortest_distances_of_other_pairs_Å": {"Mg–Si": 2.8, "Mg–Mg": 2.94, "Si–Si": 3.01}, "lowest_mixture_of_other_formulas": [{"formula": "Mg2SiO4", "space_group": "Pnma", "share_of_atoms": 0.7, "formation_energy_eV_per_atom": -3.079, "structure_is_from": "the Materials Project"}, {"formula": "SiO2", "space_group": "P3_221", "share_of_atoms": 0.3, "formation_energy_eV_per_atom": -3.021, "structure_is_from": "the Materials Project"}], "energy_above_that_mixture_meV_per_atom": -6}, "measured": ["Measured at an unlisted temperature: a = 5.180 Å, b = 18.233 Å and c = 8.819 Å (Hugh-Jones and Angel, American Mineralogist 79, 405, 1994; COD 9001593). The relaxed volume is 0.2% smaller. In the measured cell, the relaxed fractional coordinates put every atom within 0.03 Å of its measured place.", "The measured bulk modulus is 107.6 GPa, an adiabatic modulus, at room temperature, by Brillouin scattering, on a single crystal (Jackson et al., American Mineralogist, 1999).", "The measured isotropic shear modulus is 76.8 GPa, at room temperature, by Brillouin scattering, on a single crystal (Jackson et al., American Mineralogist, 1999).", "The measured longitudinal speed of sound is 8.11 km/s, at room temperature, by Brillouin scattering, on a single crystal (Jackson et al., American Mineralogist, 1999).", "The measured transverse speed of sound is 4.9 km/s, at room temperature, by Brillouin scattering, on a single crystal (Jackson et al., American Mineralogist, 1999).", "The measured Debye temperature is 732 K, from the elastic constants, on a single crystal (assessed by Robie, USGS Open-File Report 88-663, 1988).", "The measured linear thermal expansion is 10.7 × 10⁻⁶/K, at 293 K, by x-ray diffraction, on a powder (Hugh-Jones, American Mineralogist, 1997).", "The measured linear thermal expansion is 10.9 × 10⁻⁶/K, along a, at 293 K, by x-ray diffraction, on a powder (Hugh-Jones, American Mineralogist, 1997). In this crystal's measurements the axes have been renamed where needed, so that they should be the calculated cell's. The papers may name them otherwise.", "The measured linear thermal expansion is 8 × 10⁻⁶/K, along b, at 293 K, by x-ray diffraction, on a powder (Hugh-Jones, American Mineralogist, 1997). In this crystal's measurements the axes have been renamed where needed, so that they should be the calculated cell's. The papers may name them otherwise.", "The measured linear thermal expansion is 13 × 10⁻⁶/K, along c, at 293 K, by x-ray diffraction, on a powder (Hugh-Jones, American Mineralogist, 1997). In this crystal's measurements the axes have been renamed where needed, so that they should be the calculated cell's. The papers may name them otherwise.", "The measured Grüneisen parameter is 1.05, at room temperature, from the equation of state, on a single crystal (Zhao et al., Physics and Chemistry of Minerals, 1995).", "The measured elastic constants include C₁₁ = 216 GPa, C₁₂ = 56 GPa, C₁₃ = 50 ± 3 GPa, C₃₃ = 171 GPa, C₄₄ = 77 GPa and C₆₆ = 79 GPa, at room temperature, by Brillouin scattering, on a single crystal (Jackson et al., American Mineralogist, 1999). In this crystal's measurements the axes have been renamed where needed, so that they should be the calculated cell's. The papers may name them otherwise.", "Measured: band gap 8.8 eV (enstatite, 300 K, normal-incidence specular reflectance).", "Measured: density 3.209 g/cm³ (orthoenstatite).", "Measured: density 3.18 g/cm³ (enstatite (orthorhombic), 293 K).", "Measured: formation enthalpy -1548.9 kJ/mol (enstatite, 298 K).", "Measured: formation enthalpy -3089.4 kJ/mol for Mg2Si2O6, or -3.2019 eV/atom (enstatite, 298 K).", "Measured: volume 10.42 Å³/atom (diffraction).", "Measured: volume 10.41 Å³/atom (diffraction)."], "notes_on_the_results": {"notes": ["Through its 6 O, Mg1 shares edges with 5 Mg, and corners with 6 Si. Through its 6 O, Mg2 shares edges with 3 Mg and 1 Si, and corners with 6 Si. Through its 4 O, Si1 shares an edge with 1 Mg, and corners with 5 Mg and 2 Si (Si–O–Si 134°). Through its 4 O, Si2 shares corners with 7 Mg and 2 Si (Si–O–Si 127°).", "Another structure of this formula, a measured one (COD 1548551) in space group P2_1/c, lies 1 meV per atom below the crystal, which counts as a tie, and has nearly the same volume.", "The relaxed crystal is itself among the listed phases, one from the Materials Project, and the Materials Project or the COD lists a sample in its space group.", "No moments survive from a start with parallel spins.", "The band gap is direct, at Γ."]}, "run_times": {"relaxation_and_ground_state": ["The learned potential PET-MAD, first guess at the structure, which DFT may not use (80 atoms): 21 s on 4 vCPUs (Intel Xeon).", "r²SCAN single point (80 atoms, 12 k-points, spin-polarised): 46 s on 4 vCPUs (AMD EPYC 9R45).", "r²SCAN single point (80 atoms, 48 k-points): 3 s on one H100 GPU.", "r²SCAN relaxation (80 atoms, 12 k-points, 5 steps): 13 s on 16 vCPUs (Intel Xeon).", "r²SCAN single point with band energies, 3 runs (80 atoms, 12 k-points): from 26 s (bands at 4 k-points) to 98 s (bands at 22 k-points) on 4 vCPUs, summing to 2.9 min.", "Together these used 19 vCPU-minutes and 3 s of an H100."]}}